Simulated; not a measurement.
{"formula": "CuAu2Zn6", "space_group": "Immm", "property": "orbital make-up of the electronic states", "method": {"name": "r²SCAN, with Löwdin's projections of the states", "program": "our DFT code", "known_error": "In our tests on 61 crystals, our DFT code and VASP agreed within 0.05 eV on a centre and 1 point on a share nine times in ten, but another choice of orbitals often changes a share by 10 to 60% of itself, and typically moves a centre by 0.1 eV, or by 0.3 for an early metal's d and 0.7 for a metal's p."}, "notes": ["Our DFT code projects the states on free atoms' orbitals, made orthogonal by Löwdin's method, and our own script averages over energy, so counts and shares are approximate.", "A shell's centre is the mean energy of the middle 80% of its filled states, over all its element's atoms, and its marks are the means around their 10% and 90% points. Its count includes its share of the bonds, so a formally empty shell has one too.", "In our tests against measurement (in arXiv:1505.05245 and arXiv:2007.11150), r²SCAN put the d states of Zn and Cd 1.6 to 3.2 eV too high.", "Energies are from the Fermi level, and states are counted down to −12 eV, or −17 for Zn 3d. A shell may have gaps between its marks, so its centre is a mean and needn't be a level. Weight in a distant band can pull a mark far out, and the centre too.", "Densities of states are of both spins, and are converged to about 5%, except beside narrow peaks and in dips. Those at the Fermi level are averaged over about 0.1 eV, so beside a steep edge they take in its tail.", "These states are calculated without spin–orbit coupling, which would split Au 5d."], "caution": "Some of these results are doubtful; see the notes after them.", "structure": {"cell": {"a": 3.068, "b": 7.087, "c": 13.05}, "sites": [["Cu", "2a", 0, 0, 0], ["Au", "4i", 0, 0, 0.3344], ["Zn", "4h", 0, 0.2123, 0.5], ["Zn", "8l", 0, 0.189, 0.1619]], "relaxed_in": "r²SCAN", "starting_structure": "a calculated one from the Alexandria database"}, "values": {"filled_shells": {"Cu 3d": {"electrons_per_atom": 9.8, "centre_eV": -3.22, "lower_mark_eV": -4.1, "upper_mark_eV": -2.6}, "Au 5d": {"electrons_per_atom": 9.8, "centre_eV": -5.01, "lower_mark_eV": -7.0, "upper_mark_eV": -3.7}, "Zn 3d": {"electrons_per_atom": 10.0, "centre_eV": -7.53, "lower_mark_eV": -8.0, "upper_mark_eV": -6.8}}, "states_at_the_fermi_level_per_eV_per_atom": 0.29, "mean_states_per_eV_per_atom_in_ranges_from_the_fermi_level": {"−1.5 to 0 eV": 0.31, "−0.3 to 0 eV": 0.3, "0 to 0.3 eV": 0.29, "0 to 1.5 eV": 0.25}, "shares_at_the_fermi_level_percent": {"Au 5d": 4, "Cu 3d": 2, "Zn 3d": 1, "the rest": 92}, "states_at_the_fermi_level_per_eV_per_atom_of_its_element": {"Cu 3d": 0.064, "Au 5d": 0.051, "Zn 3d": 0.006}}, "ground_state": {"method": "r²SCAN", "program": "our DFT code", "energy_above_hull_meV_per_atom": 66, "magnetic_order": "none"}, "notes_on_the_results": {"notes": ["Within 1.5 eV of the Fermi level the density of states, per eV and atom and averaged over about 0.1 eV, is highest (0.33) at −1.05 eV. Within 1.5 eV of the Fermi level it is lowest (0.19) at the upper end of that range.", "The rest of the states lies in shells that aren't named, such as most elements' outer s, or in no orbital, as between the atoms. At the Fermi level it is so large that the named shells are a poor description. Most metals' empty p shells aren't projected on, so their neighbours' counts and shares take in part of that weight.", "The remaining notes are on the crystal's structure and ground state.", "The crystal's relaxation began in space group C2/m with 9 atoms in the primitive cell, and ended within 0.03 Å of the higher symmetry of space group Immm."]}, "run_times": {"this_property": ["Our DFT code, r²SCAN single point with density of states (9 atoms, 432 k-points, 2,662-point k-mesh for the density of states): 45 s on 16 vCPUs (Intel Xeon)."]}}